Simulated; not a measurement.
{"formula": "NH3", "space_group": "P2_13", "property": "relaxed structure and formation energy", "method": {"name": "r²SCAN+rVV10", "program": "dft", "known_error": "On molecular and organic crystals with hydrogen in our tests, none with a Hubbard U, it put 14 formation energies 0.1 eV per atom below their measured enthalpies, and made volumes 5% too small, on average. Its competing phases and elements may have used any of our builds. Put on one zero, their energies agreed within 0.13 meV per atom in nine of ten, but about one magnetic run in fifty ended in another state."}, "notes": ["The hull is built from a list of measured and predicted phases of these elements, in the same method. Most of those were relaxed by a learned potential and then loosely by DFT, which in a few left the potential's cell as it was.", "The formation energy leaves out zero-point energy, which matters with so much hydrogen, and in our tests those of compounds rich in N–H bonds lay 0.06 to 0.19 eV per atom below their measured enthalpies.", "The cohesive energy is relative to free atoms, and not to free molecules.", "The formation energy is relative to N₂ molecules and H₂ molecules.", "One of its competing phases is an azide, and r²SCAN makes azides too stable beside N₂. In our tests without dispersion, 11 metal azides all came out below their measured formation enthalpies (Gray and Waddington, 1956, Proc. R. Soc. Lond. A 235, 106), by 0.5 to 1.1 eV for each N₃ group. So an azide can seem stable though the real one would release energy by giving off N₂.", "In a crystal of molecules, the gap in r²SCAN+rVV10 was typically 35 to 45% narrower than by G₀W₀ in our tests."], "caution": "Some of these results are doubtful; see the notes after them.", "values": {"formation_energy_eV_per_atom": -0.365, "energy_above_hull_meV_per_atom": 0, "cohesive_energy_eV_per_atom": 3.32, "band_gap_eV": 5.06, "gap_is_direct": true, "least_direct_gap_eV": 5.06, "density_g_per_cm3": 0.97, "volume_Å3_per_atom": 7.3, "magnetic_order": "none", "dimensions_of_bonding": 0, "is_polar": false, "nearest_neighbours_Å": {"N–H": 1.02}, "neighbours": {"N": "3 H at 1.02 Å", "H": "1 N at 1.02 Å, facing 1 N at 2.28 Å (N–H···N 159°)"}, "lowest_mixture_of_other_formulas": [{"formula": "H2", "space_group": "I4/mmm", "share_of_atoms": 0.5, "formation_energy_eV_per_atom": -0.004, "structure_is_from": "the Materials Project"}, {"formula": "(NH4)(N3)", "space_group": "Pmna", "share_of_atoms": 0.5, "formation_energy_eV_per_atom": -0.081, "structure_is_from": "the Materials Project"}], "energy_above_that_mixture_meV_per_atom": -322}, "measured": ["Measured: density 0.836 g/cm³ (solid, 88.1 K).", "Measured: density 0.81 g/cm³ (solid, 195 K).", "Measured: density 0.817 g/cm³ (solid, 195.4 K, solid at melting point)."], "structure": {"cell": {"a": 4.889}, "sites": [["N", "4a", 0.0338, 0.0338, 0.0338], ["H", "12b", -0.1405, 0.1336, 0.9781]], "relaxed_in": "r²SCAN+rVV10", "before_relaxation": {"source": "a calculated one from the Materials Project", "space_group": "P2_13", "cell": {"a": 5.337}, "sites": [["N", "4a", 0.1047, 0.1047, 0.1047], ["H", "12b", 0.005, 0.2028, 0.9736]]}}, "notes_on_the_results": {"notes": ["DFT reaches this structure both by itself and after a learned potential has taken the relaxation's first steps. No distortion of lower symmetry was looked for, except any that an order of spins or orbitals brings, so the crystal may be unstable against one.", "The crystal's relaxation moved far from the starting structure.", "The strongest bonds, judged by their lengths, form separate NH₃ groups, and the shortest contact between those is N–H at 2.28 Å. Between atoms other than H it is N–N at 3.25 Å.", "Another structure of this formula, one from the Materials Project in space group P2_12_12_1, lies 2 meV per atom above the crystal, which counts as a tie, and its volume is about 4% smaller.", "No moments survive from a start with parallel spins.", "The band gap is direct, at Γ."]}, "run_times": {"relaxation_and_ground_state": ["The learned potential PET-MAD, first guess at the structure, which DFT may not use (16 atoms): 15 s on 4 vCPUs (Intel Xeon).", "r²SCAN+rVV10 single point, 2 runs (16 atoms, spin-polarised): 5 s (5×5×5 k-mesh) and 5 s (54 k-points) on 4 vCPUs (Intel Xeon).", "r²SCAN+rVV10 relaxation, 3 runs (16 atoms): from 5 s (54 k-points, 2 steps) to 12 s (54 k-points, 10 steps) on 4 vCPUs (Intel Xeon), summing to 28 s.", "r²SCAN+rVV10 relaxation (16 atoms, 432 k-points, 2 steps): 4 s on 16 vCPUs (Intel Xeon).", "r²SCAN+rVV10 single point with band energies, 2 runs (16 atoms, 5×5×5 k-mesh): 4 s (bands at 2 k-points) and 5 s (bands at 35 k-points) on 4 vCPUs (Intel Xeon).", "Together these used 5.2 vCPU-minutes."]}}